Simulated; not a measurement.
{"formula": "LiCu(SO4)F", "space_group": "C2/c", "property": "dielectric response", "method": {"name": "r²SCAN finite displacements for the vibrations and the Born charges, by forces and Berry phases, and HSE06 perturbation theory for the electronic permittivity, at 0 K, in its magnetic order and averaged over that order's domains", "program": "dft", "known_error": "In our tests of this method on magnetic insulators in which HSE06 gave a value, most of them with a U, the electronic permittivity was typically 5% from the measured one (12 crystals, whose mean errors reached 10%), and the static one typically 7% (15, many measured at room temperature, whose mean errors reached 21%)."}, "notes": ["Perturbation theory here doesn't take r²SCAN with spin, so the electronic permittivity is HSE06's, on the same structure.", "The indices and the reflectance, at normal incidence, hold well below the gap and above the vibrations, and the polarisability is by Clausius and Mossotti's relation. A single permittivity is a mean over directions, and the single index and the reflectance follow from the mean electronic permittivity. The principal indices are listed lowest first, and the birefringence is their spread.", "Tensors have x along a and y in the plane of a and b, and a Born tensor is that of the atom at its site's listed position, with a row for each direction of the field. An element's sites are numbered in the structure's order.", "The listed frequencies are harmonic, at Γ and transverse, with each degenerate set given once. Stability away from Γ wasn't calculated.", "The remaining notes are on the crystal's structure and ground state.", "r²SCAN can choose the wrong magnetic order, or give one to a crystal that really has none."], "caution": "The crystal's structure or ground state is in some doubt; see the notes after the results.", "values": {"static_permittivity": 9.01, "electronic_permittivity": 2.65, "ionic_permittivity": 6.35, "refractive_index": 1.63, "principal_refractive_indices": [1.551, 1.633, 1.7], "birefringence": 0.148, "reflectance_below_the_gap": 0.057, "electronic_polarisability_Å3_per_formula_unit": 7.42, "static_permittivity_tensor": [[7.19, 0, 1.79], [0, 9.0, 0], [1.79, 0, 10.8]], "electronic_permittivity_tensor": [[2.63, 0, -0.09], [0, 2.89, 0], [-0.09, 0, 2.44]], "born_charges_e": [{"site": "Li", "mean": 1.23, "tensor": [[1.26, -0.04, -0.03], [-0.02, 1.09, -0.04], [-0.03, -0.01, 1.33]]}, {"site": "Cu", "mean": 2.17, "tensor": [[2.24, 0.09, -0.19], [0.18, 2.61, 0.06], [-0.12, 0.01, 1.65]]}, {"site": "S", "mean": 3.81, "tensor": [[3.87, -0.1, 0.1], [0.2, 4.48, 0.12], [-0.39, 0.11, 3.09]]}, {"site": "O1", "mean": -1.34, "tensor": [[-1.1, -0.01, -0.4], [-0.04, -1.14, 0.12], [-0.22, 0.07, -1.78]]}, {"site": "O2", "mean": -1.61, "tensor": [[-1.2, -0.43, 0.23], [-0.67, -2.64, 0.55], [0.26, 0.31, -0.99]]}, {"site": "O3", "mean": -1.61, "tensor": [[-0.9, -0.32, 0.15], [-0.41, -2.62, 0.69], [0.09, 0.43, -1.31]]}, {"site": "O4", "mean": -1.48, "tensor": [[-2.51, 0.21, 0.08], [0.17, -0.98, 0.04], [0.32, -0.01, -0.95]]}, {"site": "F", "mean": -1.17, "tensor": [[-1.66, 0.05, 0.07], [0, -0.8, 0.01], [0.11, 0.03, -1.04]]}], "infrared_active_frequencies_cm-1": [88, 88, 96, 103, 122, 125, 137, 149, 156, 157, 166, 187, 190, 198, 210, 239, 241, 250, 266, 298, 329, 359, 375, 392, 394, 419, 427, 464, 474, 504, 510, 591, 600, 617, 624, 649, 660, 996, 1001, 1047, 1051, 1065, 1091, 1200, 1200], "permittivity_that_each_adds": [1.11, 0.12, 0.56, 0.29, 0.42, 0.02, 0.06, 0.08, 0.32, 0.02, 0.06, 0.24, 0.04, 0.58, 0.02, 0.07, 0.02, 0.02, 0.39, 0.59, 0.0, 0.07, 0.26, 0.0, 0.04, 0.0, 0.01, 0.34, 0.01, 0.01, 0.01, 0.03, 0.01, 0.01, 0.01, 0.04, 0.01, 0.01, 0.0, 0.16, 0.0, 0.09, 0.13, 0.0, 0.07], "other_optical_frequencies_cm-1": [62, 63, 92, 93, 106, 130, 136, 143, 151, 156, 163, 165, 182, 186, 194, 217, 221, 224, 243, 246, 275, 277, 281, 309, 380, 389, 391, 392, 424, 436, 480, 495, 503, 504, 592, 602, 613, 624, 658, 667, 999, 1004, 1052, 1058, 1063, 1104, 1225, 1259], "highest_polar_longitudinal_frequency_cm-1": 1257}, "structure": {"cell": {"a": 12.795, "b": 6.103, "c": 10.077, "beta": 117.19}, "sites": [["Li", "8f", 0.0445, 0.2313, 0.4947], ["Cu", "8f", 0.1417, 0.0982, 0.8318], ["S", "8f", 0.1707, 0.412, 0.2923], ["O", "8f", 0.0852, 0.4474, 0.1378], ["O", "8f", 0.1402, 0.2188, 0.3577], ["O", "8f", 0.1759, 0.4023, 0.8907], ["O", "8f", 0.209, 0.1224, 0.6935], ["F", "8f", 0.0275, 0.0866, 0.902]], "relaxed_in": "r²SCAN", "starting_structure": "a calculated one from the Materials Project"}, "ground_state": {"method": "r²SCAN", "program": "dft", "energy_above_hull_meV_per_atom": 4, "magnetic_order": "antiferromagnetic"}, "notes_on_the_results": {"notes": ["Of the 6.35 that the ions add to the mean permittivity, 1.11 comes from the vibration at 88 cm⁻¹ (kinetic energy 55% O and 24% Cu), 0.59 from that at 298 cm⁻¹ (75% Li and 11% O) and 0.58 from that at 198 cm⁻¹ (62% O, 18% Cu and 14% Li). The polar vibrations' mean frequency, weighted by what each adds and taken over inverse squares, is 136 cm⁻¹.", "The lowest optical vibration's kinetic energy is 44% Cu, 29% O, 14% S and 11% F, and the highest one's 56% O and 44% S.", "The structure's symmetry forbids piezoelectricity.", "For comparison, the crystal was relaxed again and calculated wholly in PBEsol, with a U of 7 eV on Cu. Its volume there is 0.6% larger. Its gap on the k-mesh is then 2.24 eV. That gives a mean electronic permittivity of 3.12 and a static one of 10.5, with the lowest vibration at 57 cm⁻¹. That relaxation, and any run in PBEsol with phonons or Berry phases, count in this record's times, but not in its values.", "The remaining notes are on the crystal's structure and ground state.", "Without a U, the gap in r²SCAN of a compound with moments on an open d shell can be several times too narrow."]}, "run_times": {"this_property": ["r²SCAN finite-difference Γ-point phonons with their ground state (64 atoms, 30 k-points, spin-polarised): 2.7 h on 16 vCPUs (AMD EPYC).", "r²SCAN single point with Berry-phase polarisation, 193 runs (64 atoms, 36 k-points, spin-polarised): 40 s to 4.0 min each on 16 vCPUs, summing to 5.5 h.", "HSE06 single point (64 atoms, 8 k-points, spin-polarised): 7.3 min on 16 vCPUs (Intel Xeon).", "HSE06 DFPT permittivity and Born charges with their ground state (64 atoms, 8 k-points, further k-points of its own for the field's response, spin-polarised): 69 min on 32 vCPUs (Intel Xeon).", "PBEsol+U single point, 3 runs (64 atoms, spin-polarised): from 25 s (18 k-points) to 77 s (60 k-points) on 16 vCPUs (AMD EPYC), summing to 2.1 min.", "PBEsol+U search for the lowest filling of the orbitals (64 atoms, 6 k-points, spin-polarised, light settings): 60 s on 16 vCPUs (AMD EPYC).", "PBEsol+U relaxation (64 atoms, 18 k-points, spin-polarised, 7 steps): 63 s on 16 vCPUs (AMD EPYC).", "PBEsol+U single point with band energies, 3 runs (64 atoms, 60 k-points, spin-polarised): from 1.9 min (bands at 15 k-points) to 3.8 min (bands at 70 k-points) on 16 vCPUs (AMD EPYC), summing to 9.4 min.", "PBEsol+U DFPT Γ-point phonons, permittivity and Born charges with their ground state (64 atoms, 30 k-points, further k-points of its own for the field's response, spin-polarised): 91 min on 16 vCPUs (Intel Xeon).", "Together these used 198 vCPU-hours."]}}